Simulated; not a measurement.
{"series": "Al(N(CH3)2)3* + TiF4* → Al(N(CH3)2)3F* + TiF3*, on the clean faces of conductors", "what_changes": "the face", "about": "These values are gathered from the members' own records, and the series may have further members that aren't given here. A pair of members is compared in the methods that have both. The methods disagree on it if two put it in opposite orders, each by more than any stated margin, and it's otherwise too close to tell if one is within that margin. Signs are counted likewise. A percentage is null where the mean size is within the margin. Agreement between methods doesn't show that they're right.", "quantities": [{"quantity": "the reaction's energy, in eV", "methods_and_checks": ["Plane-wave PAW DFT. rev-vdW-DF2 made the structures and vibrations, from starts that learned potentials proposed, and r²SCAN+rVV10, optB88-vdW and RPBE are single points on those structures. optB88-vdW is close kin to rev-vdW-DF2, so their agreement shows little, and RPBE has no dispersion, so it binds large fragments too weakly. A star marks what is adsorbed. Each fragment is alone in its cell on a clean face, where a film that grows is crowded and rough. Energies are electronic, with no zero-point energy unless they say so. Against 9 binding energies of H, O and small molecules on Ru, Rh and Ir, derived from measurements, the mean absolute error was 0.33 eV (29% of the mean size) in rev-vdW-DF2, 0.49 (43%) in r²SCAN+rVV10, 0.33 (29%) in optB88-vdW and 0.29 (25%) in RPBE. In rev-vdW-DF2, all of them were too strong. RPBE's error is mostly that of NH₃ and two alkanes, which it binds too weakly or not at all. In rev-vdW-DF2, 7 differences between them of over 0.2 eV (0.61 on average) were 25% off, and 100% had the right sign. So rev-vdW-DF2 missed our pass mark (0.2 eV and 25%, with differences under 50% off and 85% right in sign). Trends between faces are barely tested. No measured case had a halogen, a precursor or a large ligand, or was on Mo or a compound. In all 26 whole reactions that were checked against tabulated enthalpies (of metal halides, carbonyls and RuO₄), all four methods put the way from the gaseous precursor to the film too far uphill, by a mean 1.6 to 1.9 eV a molecule (47% to 57% of the mean size). Their spread doesn't show this error, and how it's shared among the steps is unknown."], "members": [{"member": "Al₃Ti(110)", "note": "TiF3* has a moment in r²SCAN+rVV10 that differs from rev-vdW-DF2's by over 2 μB, so that energy may include the slab's own magnetism.", "rev-vdW-DF2": 0.83, "r²SCAN+rVV10": 0.81, "optB88-vdW": 0.75, "RPBE": 0.9}, {"member": "γ-TiAl(110)", "note": "TiF3* has a moment, but r²SCAN+rVV10 would make the whole slab a magnet. So that method ran without spin, and its energy includes rev-vdW-DF2's change with spin, of -0.01 eV. TiF3* has a moment in RPBE that differs from rev-vdW-DF2's by over 2 μB, so that energy may include the slab's own magnetism.", "rev-vdW-DF2": 0.64, "r²SCAN+rVV10": 0.75, "optB88-vdW": 0.57, "RPBE": 0.67}], "agreement": {"margin": 0.05, "all methods but RPBE": {"on_each_member's_sign": {"agree": 2, "disagree": 0}, "on_each_pair's_order": {"agree": 1, "disagree": 0}}, "all methods": {"on_each_member's_sign": {"agree": 2, "disagree": 0}, "on_each_pair's_order": {"agree": 1, "disagree": 0}}, "r²SCAN+rVV10 against rev-vdW-DF2": {"on_each_member's_sign": {"agree": 2, "disagree": 0}, "on_each_pair's_order": {"agree": 1, "disagree": 0}, "mean_difference": 0.045, "mean_absolute_difference_as_percent_of_the_mean_size": 8.8, "mean_absolute_difference_in_changes_between_members_as_percent_of_their_mean_size": 68.4}, "optB88-vdW against rev-vdW-DF2": {"on_each_member's_sign": {"agree": 2, "disagree": 0}, "on_each_pair's_order": {"agree": 1, "disagree": 0}, "mean_difference": -0.075, "mean_absolute_difference_as_percent_of_the_mean_size": 10.2, "mean_absolute_difference_in_changes_between_members_as_percent_of_their_mean_size": 5.3}, "RPBE against rev-vdW-DF2": {"on_each_member's_sign": {"agree": 2, "disagree": 0}, "on_each_pair's_order": {"agree": 1, "disagree": 0}, "mean_difference": 0.05, "mean_absolute_difference_as_percent_of_the_mean_size": 6.8, "mean_absolute_difference_in_changes_between_members_as_percent_of_their_mean_size": 21.1}}}, {"quantity": "the barrier, as the rise from the reactants to the highest of them, the top and the products, in eV", "methods_and_checks": ["Plane-wave PAW DFT. rev-vdW-DF2 made the structures and vibrations, from starts that learned potentials proposed, and r²SCAN+rVV10, optB88-vdW and RPBE are single points on those structures. optB88-vdW is close kin to rev-vdW-DF2, so their agreement shows little, and RPBE has no dispersion, so it binds large fragments too weakly. A star marks what is adsorbed. Each fragment is alone in its cell on a clean face, where a film that grows is crowded and rough. Energies are electronic, with no zero-point energy unless they say so. Against 15 barriers of small molecules on Ru, Rh, Ir and NiAl, derived from measurements (three are those of functionals that match molecular beams, one of them RPBE), the mean absolute error was 0.41 eV (46% of the mean size) in rev-vdW-DF2, 0.50 (55%) in r²SCAN+rVV10, 0.35 (39%) in optB88-vdW and 0.16 (18%) in RPBE. On average rev-vdW-DF2 put the 7 from the gas 0.56 eV (77%) too low, the 5 splittings on the surface 0.29 eV (31%) too low and the 3 recombinations 0.28 eV (22%) too high. In rev-vdW-DF2, 29 differences between them of over 0.2 eV (0.87 on average) were 58% off, and 86% had the right sign. So rev-vdW-DF2 missed our pass mark (0.2 eV and 25%, with differences under 50% off and 85% right in sign). RPBE met it. Trends between faces are barely tested. No measured case had a halogen, a precursor or a large ligand, or was on Mo or a silicide. In all 26 whole reactions that were checked against tabulated enthalpies (of metal halides, carbonyls and RuO₄), all four methods put the way from the gaseous precursor to the film too far uphill, by a mean 1.6 to 1.9 eV a molecule (47% to 57% of the mean size). Their spread doesn't show this error, and how it's shared among the steps is unknown."], "members": [{"member": "Al₃Ti(110)", "note": "On the lowest proposed path DFT couldn't converge this step's saddle, so the barrier is only an estimate, which may be too high or too low. TiF3* has a moment in r²SCAN+rVV10 that differs from rev-vdW-DF2's by over 2 μB, so that energy may include the slab's own magnetism.", "rev-vdW-DF2": 1.37, "r²SCAN+rVV10": 1.48, "optB88-vdW": 1.31, "RPBE": 1.38}, {"member": "γ-TiAl(110)", "note": "TiF3* has a moment, but r²SCAN+rVV10 would make the whole slab a magnet. So that method ran without spin, and its energy includes rev-vdW-DF2's change with spin, of -0.01 eV. TiF3* has a moment in RPBE that differs from rev-vdW-DF2's by over 2 μB, so that energy may include the slab's own magnetism.", "rev-vdW-DF2": 1.23, "r²SCAN+rVV10": 1.32, "optB88-vdW": 1.17, "RPBE": 1.25}], "agreement": {"margin": 0.05, "all methods but RPBE": {"on_each_member's_sign": {"agree": 2, "disagree": 0}, "on_each_pair's_order": {"agree": 1, "disagree": 0}}, "all methods": {"on_each_member's_sign": {"agree": 2, "disagree": 0}, "on_each_pair's_order": {"agree": 1, "disagree": 0}}, "r²SCAN+rVV10 against rev-vdW-DF2": {"on_each_member's_sign": {"agree": 2, "disagree": 0}, "on_each_pair's_order": {"agree": 1, "disagree": 0}, "mean_difference": 0.1, "mean_absolute_difference_as_percent_of_the_mean_size": 7.7, "mean_absolute_difference_in_changes_between_members_as_percent_of_their_mean_size": 14.3}, "optB88-vdW against rev-vdW-DF2": {"on_each_member's_sign": {"agree": 2, "disagree": 0}, "on_each_pair's_order": {"agree": 1, "disagree": 0}, "mean_difference": -0.06, "mean_absolute_difference_as_percent_of_the_mean_size": 4.6, "mean_absolute_difference_in_changes_between_members_as_percent_of_their_mean_size": 0.0}, "RPBE against rev-vdW-DF2": {"on_each_member's_sign": {"agree": 2, "disagree": 0}, "on_each_pair's_order": {"agree": 1, "disagree": 0}, "mean_difference": 0.015, "mean_absolute_difference_as_percent_of_the_mean_size": 1.2, "mean_absolute_difference_in_changes_between_members_as_percent_of_their_mean_size": 7.1}}}]}